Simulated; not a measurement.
{"formula": "Ba2SrMoO6", "space_group": "I4/m", "property": "Seebeck coefficient against doping and temperature", "of": {"carriers": "holes"}, "method": {"name": "Boltzmann equation at a constant relaxation time, on HSE06's bands with spin–orbit coupling, as our own script fitted them to its levels and r²SCAN's", "program": "The DFT code and BoltzTraP2 26.3.1", "known_error": "In our only tests with gaps over 1 eV in r²SCAN, on three oxides and TiCoSb, whose gaps reach 2.2 eV, it fell short of all 14 measured coefficients, typically by a third."}, "notes": ["BoltzTraP2 interpolated the bands from 231 k-points that symmetry leaves distinct, and misses further points near the edges by about 2 meV.", "Each mass is that of one parabolic band with as many holes and the same conductivity or Seebeck coefficient.", "The values without an axis are for grains of all orientations side by side.", "While one sign of carrier conducts, the coefficient depends on how the relaxation time changes with energy, and not on its length. The second set of values has scattering in proportion to the density of states, which in doped crystals missed measurements by more, nearly always falling short, and sometimes had the wrong sign.", "Doping only moves the Fermi level in the static crystal's bands, which is crude at 10²¹ per cm³. Phonon drag and polarons are left out, and whether the crystal can be so doped or so heated isn't calculated.", "The remaining notes are on the crystal's structure and ground state.", "The gap in r²SCAN is typically 20 to 30% too narrow, by our tests."], "caution": "Some of these results are doubtful; see the notes after them.", "values": {"net_doping_per_cm3": [1e+18, 1e+19, 1e+20, 1e+21], "seebeck_coefficient_microvolt_per_K": {"300 K": [801, 603, 404, 205], "600 K": [846, 648, 450, 250], "900 K": [883, 685, 487, 289]}, "seebeck_coefficient_with_scattering_by_density_of_states_microvolt_per_K": {"300 K": [780, 582, 384, 191], "600 K": [847, 649, 450, 253], "900 K": [886, 688, 490, 292]}, "seebeck_coefficient_by_axis_microvolt_per_K": {"a": {"300 K": [796, 597, 399, 200], "600 K": [838, 640, 441, 242], "900 K": [874, 676, 477, 279]}, "c": {"300 K": [824, 626, 428, 230], "600 K": [874, 676, 478, 279], "900 K": [911, 713, 514, 316]}}, "conductivity_over_relaxation_time_1e18_per_ohm_m_s": {"300 K": [0.0058, 0.057, 0.57, 5.5], "600 K": [0.0042, 0.042, 0.42, 4.0], "900 K": [0.0035, 0.035, 0.34, 3.3]}, "conductivity_over_relaxation_time_by_axis_1e18_per_ohm_m_s": {"a": {"300 K": [0.007, 0.07, 0.7, 6.6], "600 K": [0.0049, 0.049, 0.48, 4.6], "900 K": [0.0038, 0.038, 0.38, 3.7]}, "c": {"300 K": [0.0032, 0.032, 0.32, 3.1], "600 K": [0.0029, 0.029, 0.29, 2.8], "900 K": [0.0027, 0.027, 0.27, 2.7]}}, "fermi_level_below_the_valence_band_top_eV": {"300 K": [-0.19, -0.13, -0.07, 0.0], "600 K": [-0.42, -0.3, -0.18, -0.06], "900 K": [-0.67, -0.49, -0.31, -0.13]}, "conductivity_mass_in_electron_masses": {"300 K": [4.9, 4.9, 4.9, 5.2], "600 K": [6.7, 6.7, 6.7, 7.0], "900 K": [8.1, 8.1, 8.2, 8.4]}, "seebeck_mass_in_electron_masses": {"300 K": [11, 11, 11, 10], "600 K": [7.7, 7.7, 7.7, 7.3], "900 K": [6.8, 6.8, 6.8, 6.7]}, "highest_power_factor_over_relaxation_time_1e10_W_per_m_K2_s": {"300 K": 23, "600 K": 25, "900 K": 28}, "doping_at_that_power_factor_per_cm3": {"300 K": 1e+21, "600 K": 1e+21, "900 K": 1e+21}, "seebeck_coefficient_at_that_power_factor_microvolt_per_K": {"300 K": 205, "600 K": 250, "900 K": 289}, "gap_of_these_bands_eV": 3.61}, "structure": {"cell": {"a": 6.016, "c": 8.695}, "sites": [["Ba", "4d", 0, 0.5, 0.25], ["Sr", "2a", 0, 0, 0], ["Mo", "2b", 0, 0, 0.5], ["O", "4e", 0, 0, 0.2779], ["O", "8h", 0.2266, 0.3344, 0]], "relaxed_in": "r²SCAN", "starting_structure": "a calculated one from the Open Quantum Materials Database"}, "ground_state": {"method": "r²SCAN", "program": "dft", "energy_above_hull_meV_per_atom": 0, "magnetic_order": "none"}, "notes_on_the_results": {"notes": ["The bands are r²SCAN's, corrected by a fit to HSE06's own levels at 53 k-points. Near the edges the fit misses a point that is left out of it by about 2 meV, on average.", "The bands have a gap of 3.61 eV, against a gap of 2.64 eV in r²SCAN with spin–orbit coupling.", "Within 0.3 eV of their top, the valence bands have maxima at the zone-boundary point k = (0.5, 0, 0.5) (2 valleys), at the zone-boundary point k = (0.5, 0.5, 0) (2 valleys, 0.06 eV lower), at a point near k = (0.14, 0.37, 0.01) (4 valleys, 0.12 eV lower), at Γ (one valley, 0.14 eV lower) and further off at other points. Here k is in the reciprocal axes of the conventional cell. Valleys with a barrier of under 15 meV between them count as one.", "The highest power factor is sought among the dopings of 10¹⁷ to 10²¹ per cm³ that give the coefficient the carriers' own sign, and leave the Fermi level within 0.5 eV of the gap. At 300, 600 and 900 K it is still rising at one of those limits."]}, "run_times": {"this_property": ["r²SCAN+SOC single point with band energies, 5 runs (10 atoms, 4×4×4 k-mesh): from 6 s (bands at 10 k-points) to 44 s (bands at 167 k-points) on 16 vCPUs (Intel Xeon), summing to 92 s.", "r²SCAN+SOC single point with band energies (10 atoms, 4×4×4 k-mesh, bands at 6 k-points): 15 s on 4 vCPUs (Intel Xeon).", "Gaussian-process model of a hybrid's correction to the bands, 3 runs: 2 s each on 4 vCPUs (AMD EPYC), summing to 6 s.", "HSE06+SOC single point with band energies, 2 runs (10 atoms, 3×3×3 k-mesh, light settings): 94 s (bands at 20 k-points) and 2.7 min (bands at 27 k-points) on 16 vCPUs (Intel Xeon).", "BoltzTraP2, band interpolation and Boltzmann transport (10 atoms, 12 bands, 231 irreducible k-points): 10 s on 4 vCPUs (AMD EPYC).", "BoltzTraP2, band interpolation and search for valleys (10 atoms, 12 bands, 231 irreducible k-points): 4 s on 4 vCPUs (AMD EPYC).", "Together these used 95 vCPU-minutes."]}}